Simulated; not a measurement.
{"formula": "HgP2", "space_group": "P6_3/mmc", "property": "dielectric response", "method": {"name": "r²SCAN perturbation theory for the field, and r²SCAN+rVV10 finite displacements for the vibrations, at 0 K", "program": "dft", "known_error": "In our tests against measurements, in r²SCAN, electronic permittivities of main-group and closed-shell compounds were typically 4% too high (65 crystals), and static ones under 20 were 4% off (85, mostly measured at room temperature)."}, "notes": ["In our tests on crystals that have gaps under 1.5 eV and no Pb or Bi, the electronic permittivity was up to 40% off.", "The indices and the reflectance, at normal incidence, hold well below the gap and above the vibrations, and the polarisability is by Clausius and Mossotti's relation. A single permittivity is a mean over directions, and the single index and the reflectance follow from the mean electronic permittivity. The principal indices are listed lowest first, and the birefringence is their spread.", "Tensors have x along a and y in the plane of a and b, and a Born tensor is that of the atom at its site's listed position, with a row for each direction of the field.", "The listed frequencies are harmonic, at Γ and transverse, with each degenerate set given once. Stability away from Γ wasn't calculated.", "The values leave out spin–orbit coupling."], "caution": "Some of these results are doubtful; see the notes after them.", "values": {"static_permittivity": 19.7, "electronic_permittivity": 18.8, "ionic_permittivity": 0.92, "refractive_index": 4.33, "principal_refractive_indices": [3.763, 4.594, 4.594], "birefringence": 0.831, "reflectance_below_the_gap": 0.391, "electronic_polarisability_Å3_per_formula_unit": 13.8, "static_permittivity_tensor": [[22.0, 0, 0], [0, 22.0, 0], [0, 0, 15.0]], "electronic_permittivity_tensor": [[21.1, 0, 0], [0, 21.1, 0], [0, 0, 14.2]], "born_charges_e": [{"site": "Hg", "mean": 0.0, "tensor": [[0.22, 0, 0], [0, 0.22, 0], [0, 0, -0.44]]}, {"site": "P", "mean": 0.0, "tensor": [[-0.11, 0, 0], [0, -0.11, 0], [0, 0, 0.22]]}], "infrared_active_frequencies_cm-1": [29, 57], "permittivity_that_each_adds": [0.62, 0.3], "other_optical_frequencies_cm-1": [15, 24, 29, 69, 434, 435, 538, 538], "highest_polar_longitudinal_frequency_cm-1": 59}, "structure": {"cell": {"a": 3.264, "c": 14.633}, "sites": [["Hg", "2b", 0, 0, 0.25], ["P", "4f", "1/3", "2/3", 0.042]], "relaxed_in": "r²SCAN+rVV10", "starting_structure": "a calculated one from the Alexandria database"}, "ground_state": {"method": "r²SCAN+rVV10", "program": "dft", "energy_above_hull_meV_per_atom": 38, "magnetic_order": "none"}, "notes_on_the_results": {"notes": ["The least direct gap is only 0.47 eV in r²SCAN+rVV10, whose gaps are usually too narrow, so the electronic permittivity and the figures that grow with it may be too large. In our tests r²SCAN's ε∞ was 7% above measurement in GaAs, but 29% in Cu₂O, whose band edge has d states.", "Of the 0.92 that the ions add to the mean permittivity, 0.62 comes from the vibration at 29 cm⁻¹ (kinetic energy 76% P and 24% Hg) and 0.30 from that at 57 cm⁻¹ (76% P and 24% Hg). The polar vibrations' mean frequency, weighted by what each adds and taken over inverse squares, is 33 cm⁻¹.", "The lowest optical vibration's kinetic energy is 100% Hg, and the highest one's 100% P.", "The lowest frequency is too near zero to tell whether the crystal would distort, since for such a vibration a real one under 20 cm⁻¹ can't be told from an imaginary one.", "The structure's symmetry forbids piezoelectricity.", "The remaining notes are on the crystal's structure and ground state.", "Another structure of this formula, one built by analogy with a form of CdP₂, in space group Pna2_1, lies 34 meV per atom below the crystal.", "In r²SCAN+rVV10, a gap as narrow as this crystal's is often half the real one, or less."]}, "run_times": {"this_property": ["r²SCAN+rVV10 finite-difference Γ-point phonons with their ground state (6 atoms, 432 k-points): 30 s on 16 vCPUs (AMD EPYC).", "r²SCAN DFPT permittivity and Born charges with their ground state (6 atoms, 432 k-points, further k-points of its own for the field's response): 67 s on 16 vCPUs (AMD EPYC).", "Together these used 26 vCPU-minutes."]}}